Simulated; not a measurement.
{"series": "the step the O vacancy + H₂ → 2 H on its cations, at the O vacancy of amorphous HfO₂ in a stack of amorphous HfO₂ on monolayer WSe₂, by its depth at interface 1, monolayer WSe₂ under amorphous HfO₂", "what_changes": "its depth, and with it the local bonds and strain, which differ from site to site", "about": "These values are gathered from the members' own records, and the series may have further members that aren't given here. A pair of members is compared in the methods that have both. The methods disagree on it if two put it in opposite orders, each by more than any stated margin, and it's otherwise too close to tell if one is within that margin. Signs are counted likewise. A percentage is null where the mean size is within the margin. Agreement between methods doesn't show that they're right.", "quantities": [{"quantity": "the barrier from the start, in eV", "methods_and_checks": ["Plane-wave PAW DFT, with waves that fade out about a cutoff of 510 eV and end at 561, the one k-point (¼, ¼, ¼) and 0.01 eV of Gaussian smearing. A learned potential proposed each route, and r²SCAN and HSE06 each relaxed its ends and its elastic band, unless a member's note says otherwise. The other hybrids are single points on HSE06's path, and the other functionals on r²SCAN's. Each member has its own lowest route, so the partner atoms can differ, as well as what the series changes. A route has a start and an end. Each is this route's own local minimum, with the reactants or the products side by side, and their lowest form can lie well under it. A site alone was relaxed once from the clean stack's structure, with no search for lower forms. In this stack r²SCAN has rVV10 and HSE06 has D3(BJ), and the others have no dispersion. Against 10 measured activation energies of H₂'s reaction with dangling bonds and of the H's loss, with zero-point terms, HSE06 was 0.35 eV off on average (16% of their size). That missed our marks, but beat predicting no change between like cases. The others' mean misses were: HISS 0.36 eV (17%), r²SCAN 0.39 eV (18%). At the Si and Ge of a channel, its barriers counted from H₂ in the gas were on average 0.33 eV too low (21%), and its energies to free an H atom 0.48 eV too high (18%). Some of the measured barriers count from H₂ dissolved in the oxide, which could move that first error by 0.1 eV (6%) either way. Those are all in Si, SiGe, SiC or SiO₂, and no other material's, passivant's or step's energy was checked."], "members": [{"member": "at a depth of 2.0 Å (O132, which was bonded to three Hf)", "note": "In HSE06 and r²SCAN the start reacted as it relaxed, so it was relaxed again with Hf94–H211, Hf73–H212 and Hf87–H211 held apart, at about a learned potential's distance. It is no minimum, and energies that count from it depend on that distance. In HSE06 and r²SCAN the start's H₂ is stretched, so it is bound to the site and not free. In HSE06 and r²SCAN the program warned that the band's barrier is doubtful. In HSE06 and r²SCAN no point of the path is higher than its start, which stands for the top. The two paths differ in whether Hf65–O178 changes, so some of the functionals' spread may come from that.", "HSE06": 0.0, "HISS": 0.0, "r²SCAN": 0.0, "RPBE": 0.0}, {"member": "at a depth of 2.5 Å (O185, which was bonded to three Hf)", "note": "In HSE06 and r²SCAN the start's H₂ is stretched, so it is bound to the site and not free. In r²SCAN another route's start, with the reactants placed otherwise, lies 0.14 eV under this one's, so the barrier from there is that much higher.", "HSE06": 0.12, "HISS": 0.15, "r²SCAN": 0.12, "RPBE": 0.01}], "agreement": {"margin": 0.05, "all methods": {"on_each_member's_sign": {"agree": 0, "disagree": 0, "too_close_to_tell": 2}, "on_each_pair's_order": {"agree": 0, "disagree": 0, "too_close_to_tell": 1}}, "HISS against HSE06": {"on_each_member's_sign": {"agree": 1, "disagree": 0, "too_close_to_tell": 1}, "on_each_pair's_order": {"agree": 1, "disagree": 0}, "mean_difference": 0.015, "mean_absolute_difference_as_percent_of_the_mean_size": 25.0, "mean_absolute_difference_in_changes_between_members_as_percent_of_their_mean_size": 25.0}, "r²SCAN against HSE06": {"on_each_member's_sign": {"agree": 1, "disagree": 0, "too_close_to_tell": 1}, "on_each_pair's_order": {"agree": 1, "disagree": 0}, "mean_difference": 0.0, "mean_absolute_difference_as_percent_of_the_mean_size": 0.0, "mean_absolute_difference_in_changes_between_members_as_percent_of_their_mean_size": 0.0}, "RPBE against HSE06": {"on_each_member's_sign": {"agree": 0, "disagree": 0, "too_close_to_tell": 2}, "on_each_pair's_order": {"agree": 0, "disagree": 0, "too_close_to_tell": 1}, "mean_difference": -0.055, "mean_absolute_difference_as_percent_of_the_mean_size": 91.7, "mean_absolute_difference_in_changes_between_members_as_percent_of_their_mean_size": 91.7}}}, {"quantity": "the reverse barrier, in eV", "methods_and_checks": ["Plane-wave PAW DFT, with waves that fade out about a cutoff of 510 eV and end at 561, the one k-point (¼, ¼, ¼) and 0.01 eV of Gaussian smearing. A learned potential proposed each route, and r²SCAN and HSE06 each relaxed its ends and its elastic band, unless a member's note says otherwise. The other hybrids are single points on HSE06's path, and the other functionals on r²SCAN's. Each member has its own lowest route, so the partner atoms can differ, as well as what the series changes. A route has a start and an end. Each is this route's own local minimum, with the reactants or the products side by side, and their lowest form can lie well under it. A site alone was relaxed once from the clean stack's structure, with no search for lower forms. In this stack r²SCAN has rVV10 and HSE06 has D3(BJ), and the others have no dispersion. Against 10 measured activation energies of H₂'s reaction with dangling bonds and of the H's loss, with zero-point terms, HSE06 was 0.35 eV off on average (16% of their size). That missed our marks, but beat predicting no change between like cases. The others' mean misses were: HISS 0.36 eV (17%), r²SCAN 0.39 eV (18%). At the Si and Ge of a channel, its barriers counted from H₂ in the gas were on average 0.33 eV too low (21%), and its energies to free an H atom 0.48 eV too high (18%). Some of the measured barriers count from H₂ dissolved in the oxide, which could move that first error by 0.1 eV (6%) either way. Those are all in Si, SiGe, SiC or SiO₂, and no other material's, passivant's or step's energy was checked."], "members": [{"member": "at a depth of 2.0 Å (O132, which was bonded to three Hf)", "note": "In HSE06 and r²SCAN the start reacted as it relaxed, so it was relaxed again with Hf94–H211, Hf73–H212 and Hf87–H211 held apart, at about a learned potential's distance. It is no minimum, and energies that count from it depend on that distance. In HSE06 and r²SCAN the start's H₂ is stretched, so it is bound to the site and not free. In HSE06 and r²SCAN the program warned that the band's barrier is doubtful. In HSE06 and r²SCAN no point of the path is higher than its start, which stands for the top. The two paths differ in whether Hf65–O178 changes, so some of the functionals' spread may come from that.", "HSE06": 1.81, "HISS": 2.0, "r²SCAN": 1.71, "RPBE": 1.49}, {"member": "at a depth of 2.5 Å (O185, which was bonded to three Hf)", "note": "In HSE06 and r²SCAN the start's H₂ is stretched, so it is bound to the site and not free. In r²SCAN another route's start, with the reactants placed otherwise, lies 0.14 eV under this one's, so the barrier from there is that much higher.", "HSE06": 2.08, "HISS": 2.21, "r²SCAN": 2.08, "RPBE": 1.74}, {"member": "at a depth of 3.2 Å (O136, which was bonded to three Hf)", "note": "In HSE06 O101 has left its own site at the start, and lies 0.7 Å from the vacancy's. So the vacancy has moved, and the energies that use the start include that move. In HSE06 and r²SCAN an atom over 5 Å away moves by over 0.4 Å between the ends, so the energies may include a change in the stack itself. In r²SCAN the path passes a well of at least 0.22 eV, so it is more than one step, and only one of its tops was climbed. The two paths differ in whether Hf70–O145 changes, so some of the functionals' spread may come from that.", "HSE06": 2.27, "r²SCAN": 2.24, "RPBE": 2.19}], "agreement": {"margin": 0.05, "all methods": {"on_each_member's_sign": {"agree": 3, "disagree": 0}, "on_each_pair's_order": {"agree": 3, "disagree": 0}}, "r²SCAN against HSE06": {"on_each_member's_sign": {"agree": 3, "disagree": 0}, "on_each_pair's_order": {"agree": 3, "disagree": 0}, "mean_difference": -0.0433, "mean_absolute_difference_as_percent_of_the_mean_size": 2.1, "mean_absolute_difference_in_changes_between_members_as_percent_of_their_mean_size": 21.7}, "RPBE against HSE06": {"on_each_member's_sign": {"agree": 3, "disagree": 0}, "on_each_pair's_order": {"agree": 3, "disagree": 0}, "mean_difference": -0.247, "mean_absolute_difference_as_percent_of_the_mean_size": 12.0, "mean_absolute_difference_in_changes_between_members_as_percent_of_their_mean_size": 56.5}, "HISS against HSE06": {"on_each_member's_sign": {"agree": 2, "disagree": 0}, "on_each_pair's_order": {"agree": 1, "disagree": 0}, "mean_difference": 0.16, "mean_absolute_difference_as_percent_of_the_mean_size": 8.2, "mean_absolute_difference_in_changes_between_members_as_percent_of_their_mean_size": 22.2}}}, {"quantity": "the reaction energy, in eV", "methods_and_checks": ["Plane-wave PAW DFT, with waves that fade out about a cutoff of 510 eV and end at 561, the one k-point (¼, ¼, ¼) and 0.01 eV of Gaussian smearing. A learned potential proposed each route, and r²SCAN and HSE06 each relaxed its ends and its elastic band, unless a member's note says otherwise. The other hybrids are single points on HSE06's path, and the other functionals on r²SCAN's. Each member has its own lowest route, so the partner atoms can differ, as well as what the series changes. A route has a start and an end. Each is this route's own local minimum, with the reactants or the products side by side, and their lowest form can lie well under it. A site alone was relaxed once from the clean stack's structure, with no search for lower forms. In this stack r²SCAN has rVV10 and HSE06 has D3(BJ), and the others have no dispersion. Against 10 measured activation energies of H₂'s reaction with dangling bonds and of the H's loss, with zero-point terms, HSE06 was 0.35 eV off on average (16% of their size). That missed our marks, but beat predicting no change between like cases. The others' mean misses were: HISS 0.36 eV (17%), r²SCAN 0.39 eV (18%). At the Si and Ge of a channel, its barriers counted from H₂ in the gas were on average 0.33 eV too low (21%), and its energies to free an H atom 0.48 eV too high (18%). Some of the measured barriers count from H₂ dissolved in the oxide, which could move that first error by 0.1 eV (6%) either way. Those are all in Si, SiGe, SiC or SiO₂, and no other material's, passivant's or step's energy was checked."], "members": [{"member": "at a depth of 2.0 Å (O132, which was bonded to three Hf)", "note": "In HSE06 and r²SCAN the start reacted as it relaxed, so it was relaxed again with Hf94–H211, Hf73–H212 and Hf87–H211 held apart, at about a learned potential's distance. It is no minimum, and energies that count from it depend on that distance. In HSE06 and r²SCAN the start's H₂ is stretched, so it is bound to the site and not free. In HSE06 and r²SCAN the program warned that the band's barrier is doubtful. In HSE06 and r²SCAN no point of the path is higher than its start, which stands for the top. The two paths differ in whether Hf65–O178 changes, so some of the functionals' spread may come from that.", "HSE06": -1.81, "HISS": -2.0, "r²SCAN": -1.71, "RPBE": -1.49}, {"member": "at a depth of 2.5 Å (O185, which was bonded to three Hf)", "note": "In HSE06 and r²SCAN the start's H₂ is stretched, so it is bound to the site and not free. In r²SCAN another route's start, with the reactants placed otherwise, lies 0.14 eV under this one's, so the barrier from there is that much higher.", "HSE06": -1.96, "HISS": -2.06, "r²SCAN": -1.96, "RPBE": -1.73}], "agreement": {"margin": 0.05, "all methods": {"on_each_member's_sign": {"agree": 2, "disagree": 0}, "on_each_pair's_order": {"agree": 1, "disagree": 0}}, "HISS against HSE06": {"on_each_member's_sign": {"agree": 2, "disagree": 0}, "on_each_pair's_order": {"agree": 1, "disagree": 0}, "mean_difference": -0.145, "mean_absolute_difference_as_percent_of_the_mean_size": 7.7, "mean_absolute_difference_in_changes_between_members_as_percent_of_their_mean_size": 60.0}, "r²SCAN against HSE06": {"on_each_member's_sign": {"agree": 2, "disagree": 0}, "on_each_pair's_order": {"agree": 1, "disagree": 0}, "mean_difference": 0.05, "mean_absolute_difference_as_percent_of_the_mean_size": 2.7, "mean_absolute_difference_in_changes_between_members_as_percent_of_their_mean_size": 66.7}, "RPBE against HSE06": {"on_each_member's_sign": {"agree": 2, "disagree": 0}, "on_each_pair's_order": {"agree": 1, "disagree": 0}, "mean_difference": 0.275, "mean_absolute_difference_as_percent_of_the_mean_size": 14.6, "mean_absolute_difference_in_changes_between_members_as_percent_of_their_mean_size": 60.0}}}]}